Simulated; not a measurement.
{"formula": "ScTi2Pd8", "space_group": "C2/m", "property": "orbital make-up of the electronic states", "method": {"name": "r²SCAN, with Löwdin's projections of the states", "program": "our DFT code", "known_error": "In our tests on 61 crystals, our DFT code and VASP agreed within 0.05 eV on a centre and 1 point on a share nine times in ten, but another choice of orbitals often changes a share by 10 to 60% of itself, and typically moves a centre by 0.1 eV, or by 0.3 for an early metal's d and 0.7 for a metal's p."}, "notes": ["Our DFT code projects the states on free atoms' orbitals, made orthogonal by Löwdin's method, and our own script averages over energy, so counts and shares are approximate.", "A shell's centre is the mean energy of the middle 80% of its filled states, over all its element's atoms, and its marks are the means around their 10% and 90% points. Its count includes its share of the bonds, so a formally empty shell has one too.", "Energies are from the Fermi level, and states are counted down to −12 eV, or −17 for Sc 3d and Ti 3d. A shell may have gaps between its marks, so its centre is a mean and needn't be a level. Weight in a distant band can pull a mark far out, and the centre too.", "Densities of states are of both spins, and are converged to about 5%, except beside narrow peaks and in dips. Those at the Fermi level are averaged over about 0.1 eV, so beside a steep edge they take in its tail.", "The rest of the states lies in shells that aren't named, such as most elements' outer s, or in no orbital, as between the atoms. Most metals' empty p shells aren't projected on, so their neighbours' counts and shares take in part of that weight.", "The d shell of Sc is wide enough to take in part of the neighbours' states, so its weight in the filled states and at the Fermi level can be too high."], "structure": {"cell": {"a": 14.034, "b": 3.958, "c": 6.407, "beta": 108.07}, "sites": [["Sc", "2a", 0, 0, 0], ["Ti", "4i", 0.2793, 0, 0.3353], ["Pd", "4i", 0.1039, 0, 0.4609], ["Pd", "4i", 0.1806, 0, 0.9159], ["Pd", "4i", 0.3532, 0, 0.7974], ["Pd", "4i", 0.4573, 0, 0.2771]], "relaxed_in": "r²SCAN", "starting_structure": "a calculated one from the Alexandria database"}, "values": {"filled_shells": {"Sc 3d": {"electrons_per_atom": 1.7, "centre_eV": -2.59, "lower_mark_eV": -4.9, "upper_mark_eV": -0.3}, "Ti 3d": {"electrons_per_atom": 2.7, "centre_eV": -2.52, "lower_mark_eV": -4.9, "upper_mark_eV": -0.2}, "Pd 4d": {"electrons_per_atom": 9.3, "centre_eV": -3.21, "lower_mark_eV": -4.9, "upper_mark_eV": -1.4}}, "states_at_the_fermi_level_per_eV_per_atom": 0.56, "mean_states_per_eV_per_atom_in_ranges_from_the_fermi_level": {"−1.5 to 0 eV": 0.76, "−0.3 to 0 eV": 0.63, "0 to 0.3 eV": 0.6, "0 to 1.5 eV": 0.72}, "shares_at_the_fermi_level_percent": {"Ti 3d": 37, "Pd 4d": 28, "Sc 3d": 9, "the rest": 27}, "states_at_the_fermi_level_per_eV_per_atom_of_its_element": {"Sc 3d": 0.53, "Ti 3d": 1.15, "Pd 4d": 0.21}}, "ground_state": {"method": "r²SCAN", "program": "our DFT code", "energy_above_hull_meV_per_atom": 72, "magnetic_order": "none"}, "notes_on_the_results": {"notes": ["Within 1.5 eV of the Fermi level the density of states, per eV and atom and averaged over about 0.1 eV, is highest (1.41) at the lower end of that range. Within 1.5 eV of the Fermi level it is lowest (0.42) at −0.45 eV."]}, "run_times": {"this_property": ["Our DFT code, r²SCAN single point with density of states (11 atoms, 486 k-points, 3,179-point k-mesh for the density of states): 1.8 min on 16 vCPUs (Intel Xeon)."]}}